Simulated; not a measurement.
{"formula": "Sr2Ag2ZrS5", "space_group": "C2/m", "property": "spin–orbit splittings at the band edges", "method": {"name": "r²SCAN with spin–orbit coupling", "program": "dft", "known_error": "In our tests on 11 semiconductors with no atom heavier than tellurium, r²SCAN's split-off energies were typically 5% under the measured ones (in Carrier and Wei, arXiv:cond-mat/0403409), while its gaps are usually too narrow, and its spin splittings have had only one test against measurement (Sakano et al., arXiv:1205.3005)."}, "notes": ["The bands, and so the gap, were made self-consistent with spin–orbit coupling, with no atom moved.", "The crystal has an inversion, which with time reversal keeps every level twofold, so no band's spins are split.", "Coordinates of k are in the reciprocal axes of the conventional cell.", "The remaining notes are on the crystal's structure and ground state.", "r²SCAN puts Cu's and Ag's filled d levels too high, so such a compound's gap is typically 0.6 to 1.1 eV too narrow, and can close."], "values": {"r²SCAN_gap_without_the_coupling_eV": 0.61, "r²SCAN_gap_with_the_coupling_eV": 0.61, "valence_top_at": "Γ", "conduction_bottom_at": "zone-boundary point k = (1, 0, 0)", "valence_spin_splitting_meV": 0, "valence_spin_splitting_coefficient_α_eV_Å": 0, "conduction_spin_splitting_meV": 0, "conduction_spin_splitting_coefficient_α_eV_Å": 0}, "structure": {"cell": {"a": 13.024, "b": 3.895, "c": 10.285, "beta": 120.18}, "sites": [["Ag", "4i", 0.3496, 0, 0.5842], ["Sr", "4i", 0.1546, 0, 0.7418], ["Zr", "2a", 0, 0, 0], ["S", "2d", 0, 0.5, 0.5], ["S", "4i", 0.1716, 0, 0.2697], ["S", "4i", 0.3933, 0, 0.0571]], "relaxed_in": "r²SCAN", "starting_structure": "a calculated one, made by putting other elements into a structure from the Materials Project or the Crystallography Open Database and relaxing it with the learned potential PET-OMat"}, "ground_state": {"method": "r²SCAN", "program": "dft", "energy_above_hull_meV_per_atom": 13, "magnetic_order": "none"}, "notes_on_the_results": {"notes": ["Without the coupling, neither edge is a threefold level that lies clear of the other bands, so no split-off energy is given."]}, "run_times": {"this_property": ["r²SCAN+SOC single point with band energies (10 atoms, 81 k-points, with a search for the band edges over many further k-points): 15 s on 16 vCPUs (AMD EPYC)."]}}